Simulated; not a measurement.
{"formula": "Ca2AuAs", "space_group": "Fm-3m", "property": "band gap", "method": {"name": "HSE06, without phonons or spin–orbit coupling, but for the values that name the coupling", "program": "dft"}, "notes": ["The change that spin–orbit coupling makes to the gap is from HSE06 made self-consistent with it.", "The gap with the coupling is the one to compare with measurement.", "In our tests on 16 gaps under 4 eV, HSE06 with the coupling was 0.2 eV narrower than measured on average, and it can be 1 eV narrower in an ionic crystal.", "The remaining notes are on the crystal's structure and ground state.", "The ground state's two gaps alone don't show whether spin–orbit coupling has inverted the bands."], "caution": "Some of these results are doubtful; see the notes after them.", "values": {"band_gap_eV": 0.38, "gap_type": "direct", "valence_top_at": "L", "conduction_bottom_at": "L", "least_direct_gap_eV": 0.38, "band_gap_with_spin_orbit_eV": 0.15, "least_direct_gap_with_spin_orbit_eV": 0.15}, "structure": {"cell": {"a": 7.224}, "sites": [["Ca", "8c", 0.25, 0.25, 0.25], ["Au", "4a", 0, 0, 0], ["As", "4b", 0.5, 0.5, 0.5]], "relaxed_in": "r²SCAN", "starting_structure": "a calculated one from the Open Quantum Materials Database"}, "ground_state": {"method": "r²SCAN", "program": "dft", "energy_above_hull_meV_per_atom": 57, "band_gap_eV": 0.47, "band_gap_with_spin_orbit_eV": 0.21, "magnetic_order": "none"}, "notes_on_the_results": {"notes": ["In so narrow a gap the coupling may have inverted the bands, which this calculation doesn't check."], "on_the_method": {"known_error": "In our tests on 27 semiconductors to which it gave under 1 eV, HSE06 missed the measured gap by 0.2 eV on average."}}, "run_times": {"this_property": ["HSE06 single point with band energies (4 atoms, 6×6×6 k-mesh, bands at 2 k-points): 21 s on 16 vCPUs (AMD EPYC).", "HSE06+SOC single point (4 atoms, 6×6×6 k-mesh): 50 s on 16 vCPUs (AMD EPYC).", "HSE06+SOC single point with band energies, 2 runs (4 atoms, 6×6×6 k-mesh, bands at 3 k-points): 1.9 to 2.4 min each on 16 vCPUs (AMD EPYC).", "Together these used 87 vCPU-minutes."]}}